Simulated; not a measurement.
{"formula": "Fe2As3", "space_group": "R-3c", "property": "altermagnetism and spin splitting", "method": {"name": "r²SCAN", "program": "dft", "known_error": "Its classing of a given order agreed with a second analysis for all 137 antiferromagnets in our tests, and r²SCAN overstated the largest splitting by 40% in the one metal that we set against photoemission (Yang et al., arXiv:2405.12575)."}, "notes": ["In the calculated order, spins are opposed in all of the Fe–Fe pairs at 2.64 Å and in none at 3.45 Å. The real crystal's pattern can be another.", "The remaining notes are on the crystal's structure and ground state.", "r²SCAN puts the magnetic metals Cr, Fe and Co too low in energy beside many of their compounds, so one that has been made can seem unstable, most of all where that element is among its competing phases.", "r²SCAN can give a metal moments that are too large, or that the real one lacks, and can choose the wrong order."], "values": {"is_altermagnet": true, "largest_spin_moment_within_a_sphere_μB": 1.75, "wave_type": "g", "mean_splitting_in_the_top_1_eV_of_filled_states_eV": 0.076, "mean_splitting_in_the_bottom_1_eV_of_empty_states_eV": 0.045, "largest_splitting_in_those_filled_states_eV": 0.573, "largest_spin_polarisation_of_a_current_percent": 0, "is_clearly_below_other_sorts_of_order": null, "best_other_order_less_best_altermagnet_meV_per_magnetic_atom": 5.9}, "structure": {"cell": {"a": 5.979, "c": 15.41}, "sites": [["Fe", "12c", 0, 0, 0.1644], ["As", "18e", 0.3426, 0, 0.25]], "relaxed_in": "r²SCAN", "starting_structure": "a guess, made by putting other elements into a known structure and scaling its cell"}, "ground_state": {"method": "r²SCAN", "program": "dft", "energy_above_hull_meV_per_atom": 110, "magnetic_order": "antiferromagnetic"}, "notes_on_the_results": {"notes": ["It is an altermagnet, of g-wave type. No translation or inversion takes one spin's atoms to the other's, but a twofold rotation does. So the two spins' bands are split, with a sign that changes across four surfaces through Γ. Of the orders that were searched, the best that isn't an altermagnet lies 5.9 meV per Fe higher. An order that alternates from cell to cell is no altermagnet. For each of the 3 distinct ways to double the cell, the one that is most like this order was also run, with no atom moved from this order's own relaxed structure. The lowest of those, which alternates across the (001) planes, lies 43 meV per Fe higher. The energy that is given for the best other order counts the lowest of the doubled cells too.", "The splittings leave out spin–orbit coupling, and are between each band and the same band of the other spin at its k-point. A mean splitting is over a mesh of 1,009 k-points that is skewed to keep off the planes where symmetry allows no splitting. The largest splitting found in the top 1 eV of the filled states is 0.57 eV, between −1.47 and −0.90 eV from the Fermi level, at a point near k = (0.3, 0.13, 1.05). Bands are paired in order of energy, which understates a splitting where they cross. By its symmetry, a current is unpolarised in every direction. Here k is in the reciprocal axes of the conventional cell."]}, "run_times": {"this_property": ["r²SCAN single point with band energies (10 atoms, 9×9×9 k-mesh, bands at 504 k-points, spin-polarised): 24 s on 16 vCPUs (AMD EPYC).", "r²SCAN single point, 4 runs (spin-polarised): from 17 s (10 atoms, 400 k-points) to 1.9 min (20 atoms, 200 k-points) on 16 vCPUs (Intel Xeon), summing to 3.4 min.", "Together these used 61 vCPU-minutes."]}}